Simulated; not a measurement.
{"formula": "La3Pd7Ge2", "space_group": "I4/mmm", "property": "electric field gradients and quadrupole couplings", "method": {"name": "r²SCAN", "program": "dft", "known_error": "In our tests on 74 crystals, 83 quadrupole couplings of various elements lay typically 10% from the measured ones, and within 25% four times in five, though small ones can be far off."}, "caution": "Some of these results are doubtful; see the notes after them.", "structure": {"cell": {"a": 4.166, "c": 27.953}, "sites": [["La", "2a", 0, 0, 0], ["La", "4e", 0, 0, 0.1743], ["Pd", "2b", 0, 0, 0.5], ["Pd", "4e", 0, 0, 0.2821], ["Pd", "8g", 0, 0.5, 0.0778], ["Ge", "4e", 0, 0, 0.3741]], "relaxed_in": "r²SCAN", "starting_structure": "a calculated one from the Alexandria database"}, "values": {"sites": null}, "ground_state": {"method": "r²SCAN", "program": "dft", "energy_above_hull_meV_per_atom": 97, "magnetic_order": "none"}, "notes_on_the_results": {"notes": ["The gradients are for atoms at rest. Vzz is the tensor's principal value of largest size, in 10²¹ V/m², and η its asymmetry. C_Q is the size of eQVzz/h, for ¹³⁹La, which has spin 7/2 and Q = +206 mb (Stone, IAEA, INDC(NDS)-0833, 2021). A site's number counts its element's sites in the structure's order. None is given as a value, since a gradient at La didn't settle.", "The gradient at La1 didn't settle, since its Vzz of about −0.28 changes by 0.21 on a coarser mesh of k-points.", "At La2, Vzz = −5.32 along c (towards a neighbouring Pd) and η = 0, so ¹³⁹La has C_Q = 26.5 MHz and its highest NQR line at 5.68 MHz.", "Vzz at other sites: Pd1 −13.2, Pd2 −8.51, Pd3 −3.71 (with η = 0.82, so of unsure sign), Ge +0.51.", "At another element's site that isn't called unsure, a coarser mesh of k-points may change the gradient by up to a quarter, or by 0.04 × 10²¹ V/m² where it is small."]}, "run_times": {"this_property": ["r²SCAN single point with electric field gradients (12 atoms, 1,125 k-points): 20 s on 16 vCPUs (Intel Xeon).", "r²SCAN single point with electric field gradients (12 atoms, 400 k-points): 20 s on 4 vCPUs (AMD EPYC).", "Together these used 6.7 vCPU-minutes."]}}